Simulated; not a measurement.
{"formula": "CsK2F3", "space_group": "P-3m1", "property": "spin–orbit splittings at the band edges", "method": {"name": "r²SCAN with spin–orbit coupling", "program": "dft", "known_error": "In our tests on 11 semiconductors with no atom heavier than tellurium, r²SCAN's split-off energies were typically 5% under the measured ones (in Carrier and Wei, arXiv:cond-mat/0403409), while its gaps are usually too narrow, and its spin splittings have had only one test against measurement (Sakano et al., arXiv:1205.3005)."}, "notes": ["The bands, and so the gap, were made self-consistent with spin–orbit coupling, with no atom moved.", "The crystal has an inversion, which with time reversal keeps every level twofold, so no band's spins are split.", "The remaining notes are on the crystal's structure and ground state.", "The gap of a halide in r²SCAN is typically 25 to 35% too narrow, by our tests."], "structure": {"cell": {"a": 3.918, "c": 9.649}, "sites": [["Cs", "1a", 0, 0, 0], ["K", "2d", "1/3", "2/3", 0.3477], ["F", "1b", 0, 0, 0.5], ["F", "2d", "1/3", "2/3", 0.8048]], "relaxed_in": "r²SCAN", "starting_structure": "a calculated one from the Open Quantum Materials Database"}, "values": {"r²SCAN_gap_without_the_coupling_eV": 6.66, "r²SCAN_gap_with_the_coupling_eV": 6.64, "valence_top_at": "M", "conduction_bottom_at": "Γ", "valence_spin_splitting_meV": 0, "valence_spin_splitting_coefficient_α_eV_Å": 0, "conduction_spin_splitting_meV": 0, "conduction_spin_splitting_coefficient_α_eV_Å": 0}, "ground_state": {"method": "r²SCAN", "program": "dft", "energy_above_hull_meV_per_atom": 20, "magnetic_order": "none"}, "notes_on_the_results": {"notes": ["Without the coupling, the valence edge at M has three levels within 86 meV. With it, the second pair of levels there lies 64 meV lower than the first, and the third 132 meV lower. The closest fit to one threefold level has a split-off energy of 81 meV. That doesn't count as a value, since without the coupling another level lies only 115 meV beyond them, and may be among those pairs.", "Without the coupling, the conduction edge isn't a threefold level that lies clear of the other bands, so it gets no split-off energy."]}, "run_times": {"this_property": ["r²SCAN+SOC single point with band energies (6 atoms, 72 k-points, with a search for the band edges over many further k-points): 13 s on 16 vCPUs (Intel Xeon)."]}}